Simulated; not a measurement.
{"material": "amorphous AlLaO₃ on 4H-SiC", "family": "amorphous insulators on GaN and silicon carbide", "design": {"channel": "4H-SiC", "host": "La", "guest": "Al", "share": 0.5, "nitrogen": 0}, "what": "one cell of amorphous AlLaO₃", "formula": "Al21La21O63", "method": "Quenched from the melt with the learned potential PET-MAD, which also gave the vibrations, and relaxed with its cell in r²SCAN (our DFT code). The gap with vibrations is from one snapshot, so its difference from the gap at rest is noisy. A gap is at Γ. It passes over one filled level for every 20 anions, and up to as many empty ones that are spread over fewer than ten atoms. The optical permittivity is from r²SCAN in VASP.", "check_against_measurements": {"summary": "Barriers for holes were compared with 18 photoemission values from three groups, mostly of simple oxides on GaN. A change of insulator within one group's values was 0.63 eV off, against 1.03 eV for predicting no change, but among the metal oxides alone it was hardly better than predicting no change. Barriers for electrons failed the same check (1.6 eV off, no better than no change), and oxynitrides, the interface's own dipole and the other properties are unchecked.", "properties": {"barrier for holes": {"bar": "missed, with an error in a change of 0.63 eV, where 0.5 was allowed and predicting no change gives 1.03", "least_change_taken_as_resolved": "0.65 eV"}}, "failed": {"barrier for electrons": "an error in a change of 1.63 eV, against a bar of 0.50 and 1.60 for predicting no change"}}, "caveats": ["The hybrid's gaps of these glasses can miss those of real films by about 2 eV either way. Silica's is 9.9 eV against a measured 8.9 (Afanas'ev and Stesmans, 2000), and MgO's barriers on GaN are 2.3 eV for holes and 0.1 for electrons, against a measured 1.2 and 2.8 (Supardan and colleagues, 2019)."], "caution": "Some of these results are doubtful; see the notes after them.", "quench_ps": 13.8, "partly_crystallised": false, "density_g_cm3": 4.548, "optical_permittivity_zz": 3.309, "gap_ev": {"r2scan": 4.181, "hse06": 5.214, "dielectric_dependent_pbe0": 6.419, "dielectric_dependent_pbe0_with_vibrations": 6.128}, "cations": {"Al": {"anions_around": 4.0, "median_bond_angstrom": 1.769}, "La": {"anions_around": 6.381, "median_bond_angstrom": 2.48}}, "largest_force_left_ev_angstrom": 0.027, "structure_from_learned_potential": {"lattice_angstrom": [[11.769, 0.0, 0.0], [0.0, 11.769, 0.0], [0.0, 0.0, 11.769]], "sites_fractional": [["O", 0.5381, 0.4211, 0.8915], ["Al", 0.0869, 0.7463, 0.3027], ["La", 0.6273, 0.6845, 0.2011], ["La", 0.3375, 0.705, 0.0844], ["Al", 0.2653, 0.1292, 0.8641], ["Al", 0.8787, 0.2157, 0.0464], ["O", 0.0521, 0.9625, 0.1414], ["O", 0.5011, 0.3747, 0.1165], ["O", 0.5181, 0.6124, 0.025], ["O", 0.1519, 0.1579, 0.7669], ["O", 0.5312, 0.0507, 0.005], ["O", 0.0701, 0.6741, 0.434], ["La", 0.025, 0.8442, 0.5568], ["La", 0.6868, 0.7979, 0.6265], ["O", 0.2397, 0.1085, 0.3957], ["La", 0.2307, 0.0854, 0.5903], ["Al", 0.793, 0.8286, 0.3747], ["La", 0.4601, 0.3084, 0.7429], ["Al", 0.9013, 0.6322, 0.7273], ["Al", 0.7861, 0.7827, 0.9444], ["O", 0.0248, 0.9099, 0.7493], ["O", 0.3816, 0.6912, 0.5394], ["O", 0.5756, 0.0739, 0.4266], ["O", 0.5769, 0.957, 0.229], ["O", 0.3311, 0.2801, 0.5831], ["Al", 0.4629, 0.4744, 0.0129], ["La", 0.3278, 0.5666, 0.3689], ["O", 0.044, 0.041, 0.5297], ["O", 0.8391, 0.9112, 0.2571], ["La", 0.6445, 0.5959, 0.8673], ["O", 0.6432, 0.826, 0.4023], ["O", 0.0456, 0.6176, 0.6796], ["La", 0.731, 0.1092, 0.2772], ["O", 0.6824, 0.2518, 0.1597], ["O", 0.8992, 0.1704, 0.1881], ["La", 0.0291, 0.0914, 0.3155], ["O", 0.3136, 0.4872, 0.0135], ["Al", 0.5439, 0.9355, 0.3746], ["La", 0.4063, 0.2279, 0.3829], ["O", 0.7752, 0.1477, 0.9604], ["O", 0.8433, 0.1495, 0.6688], ["O", 0.476, 0.4854, 0.5043], ["O", 0.7119, 0.9598, 0.7381], ["La", 0.6039, 0.2271, 0.9791], ["Al", 0.6016, 0.4092, 0.4822], ["O", 0.3464, 0.2429, 0.9128], ["O", 0.3392, 0.0322, 0.7768], ["O", 0.4553, 0.6424, 0.2462], ["O", 0.1547, 0.1594, 0.1665], ["Al", 0.9189, 0.4265, 0.8929], ["La", 0.5303, 0.9555, 0.8333], ["O", 0.9883, 0.7319, 0.1873], ["O", 0.8622, 0.3671, 0.0188], ["O", 0.32, 0.3728, 0.2918], ["La", 0.1887, 0.5413, 0.8574], ["Al", 0.8306, 0.5857, 0.4658], ["O", 0.8392, 0.6643, 0.594], ["Al", 0.9347, 0.8695, 0.1444], ["La", 0.2636, 0.9524, 0.2712], ["O", 0.834, 0.7345, 0.8105], ["O", 0.9443, 0.4891, 0.4932], ["O", 0.1712, 0.3877, 0.7301], ["Al", 0.6208, 0.3771, 0.212], ["O", 0.2468, 0.7185, 0.9054], ["O", 0.4027, 0.8997, 0.4117], ["O", 0.5015, 0.8909, 0.6299], ["O", 0.8711, 0.8841, 0.0081], ["O", 0.196, 0.4918, 0.5144], ["O", 0.7041, 0.5008, 0.2008], ["O", 0.9953, 0.1482, 0.9762], ["Al", 0.0962, 0.0772, 0.056], ["La", 0.8937, 0.5478, 0.1341], ["Al", 0.0676, 0.5628, 0.5344], ["La", 0.8378, 0.3666, 0.6229], ["O", 0.9547, 0.3211, 0.7985], ["O", 0.3586, 0.4992, 0.6994], ["O", 0.2453, 0.8824, 0.6054], ["O", 0.8357, 0.5054, 0.7868], ["O", 0.6401, 0.7975, 0.9101], ["O", 0.6266, 0.31, 0.5959], ["O", 0.7785, 0.6613, 0.0375], ["O", 0.0132, 0.5251, 0.9523], ["O", 0.0222, 0.2626, 0.5881], ["Al", 0.3822, 0.8397, 0.5521], ["Al", 0.452, 0.5855, 0.6158], ["Al", 0.4753, 0.008, 0.1328], ["La", 0.1981, 0.8825, 0.8166], ["O", 0.0892, 0.8873, 0.3568], ["O", 0.8121, 0.6786, 0.35], ["O", 0.8557, 0.1548, 0.4344], ["O", 0.5715, 0.6323, 0.6904], ["O", 0.5838, 0.3379, 0.352], ["O", 0.2241, 0.7174, 0.2509], ["Al", 0.0747, 0.2771, 0.7281], ["Al", 0.2632, 0.4115, 0.6162], ["O", 0.5682, 0.1527, 0.7769], ["O", 0.7242, 0.4874, 0.4897], ["Al", 0.9401, 0.1406, 0.5564], ["La", 0.2959, 0.2876, 0.1166], ["La", 0.8842, 0.0322, 0.838], ["La", 0.6622, 0.1028, 0.6055], ["O", 0.4015, 0.1216, 0.2028], ["O", 0.3794, 0.8928, 0.1174], ["O", 0.8378, 0.8842, 0.5047], ["O", 0.203, 0.0347, 0.9617]]}, "structure_after_r2scan": {"lattice_angstrom": [[11.986, 0.1, -0.086], [0.1, 11.804, -0.058], [-0.086, -0.058, 11.593]], "sites_fractional": [["O", 0.5398, 0.4216, 0.8891], ["Al", 0.09, 0.746, 0.3006], ["La", 0.6255, 0.6796, 0.2052], ["La", 0.3406, 0.7022, 0.086], ["Al", 0.2722, 0.1358, 0.8644], ["Al", 0.8747, 0.2164, 0.0454], ["O", 0.0517, 0.967, 0.1371], ["O", 0.501, 0.3737, 0.1149], ["O", 0.5165, 0.6111, 0.025], ["O", 0.1601, 0.168, 0.7669], ["O", 0.5301, 0.0495, 0.0053], ["O", 0.0657, 0.6754, 0.4314], ["La", 0.0357, 0.845, 0.5589], ["La", 0.6875, 0.7947, 0.6288], ["O", 0.244, 0.1066, 0.3967], ["La", 0.2299, 0.0854, 0.591], ["Al", 0.7983, 0.8261, 0.3766], ["La", 0.4638, 0.3145, 0.7351], ["Al", 0.897, 0.6307, 0.728], ["Al", 0.7842, 0.7832, 0.9439], ["O", 0.0343, 0.9162, 0.7544], ["O", 0.3794, 0.6876, 0.5366], ["O", 0.574, 0.0731, 0.4303], ["O", 0.5738, 0.9537, 0.2291], ["O", 0.3276, 0.2819, 0.5817], ["Al", 0.4623, 0.4733, 0.0104], ["La", 0.3281, 0.563, 0.3677], ["O", 0.0449, 0.0425, 0.529], ["O", 0.8439, 0.9127, 0.2619], ["La", 0.6444, 0.5938, 0.8687], ["O", 0.6508, 0.8312, 0.4066], ["O", 0.0368, 0.6185, 0.6754], ["La", 0.7292, 0.1049, 0.2762], ["O", 0.6823, 0.2497, 0.1593], ["O", 0.8937, 0.1642, 0.1873], ["La", 0.0272, 0.0957, 0.3147], ["O", 0.3152, 0.4896, 0.0118], ["Al", 0.5452, 0.9345, 0.3771], ["La", 0.407, 0.2255, 0.3847], ["O", 0.7725, 0.1536, 0.9546], ["O", 0.8493, 0.1503, 0.6741], ["O", 0.4789, 0.4814, 0.5072], ["O", 0.7125, 0.962, 0.7347], ["La", 0.5993, 0.225, 0.9778], ["Al", 0.6034, 0.4068, 0.481], ["O", 0.3547, 0.2476, 0.9113], ["O", 0.3404, 0.0325, 0.7794], ["O", 0.4562, 0.6405, 0.2511], ["O", 0.1454, 0.1722, 0.1678], ["Al", 0.9214, 0.4279, 0.8996], ["La", 0.531, 0.9571, 0.8272], ["O", 0.9889, 0.7358, 0.1866], ["O", 0.8663, 0.3684, 0.0249], ["O", 0.3203, 0.3703, 0.2903], ["La", 0.1827, 0.544, 0.8608], ["Al", 0.8257, 0.5795, 0.4605], ["O", 0.8209, 0.6443, 0.5979], ["Al", 0.9362, 0.8739, 0.145], ["La", 0.2651, 0.9517, 0.2725], ["O", 0.8378, 0.7393, 0.8092], ["O", 0.9434, 0.4887, 0.4855], ["O", 0.1666, 0.395, 0.7265], ["Al", 0.6192, 0.3745, 0.2122], ["O", 0.2468, 0.7198, 0.9054], ["O", 0.4069, 0.8973, 0.412], ["O", 0.5008, 0.8797, 0.6329], ["O", 0.8654, 0.8857, 0.0101], ["O", 0.1917, 0.4925, 0.5095], ["O", 0.6999, 0.4976, 0.2008], ["O", 0.9888, 0.1469, 0.9734], ["Al", 0.0942, 0.0851, 0.0556], ["La", 0.8906, 0.5526, 0.1402], ["Al", 0.0633, 0.562, 0.5292], ["La", 0.841, 0.3718, 0.6234], ["O", 0.9604, 0.3277, 0.7997], ["O", 0.3548, 0.5004, 0.6973], ["O", 0.2496, 0.8825, 0.6068], ["O", 0.8361, 0.5071, 0.7952], ["O", 0.6417, 0.7969, 0.9012], ["O", 0.6323, 0.314, 0.5999], ["O", 0.7754, 0.6642, 0.0387], ["O", 0.0144, 0.5252, 0.962], ["O", 0.0191, 0.2634, 0.5865], ["Al", 0.3826, 0.8356, 0.5519], ["Al", 0.4498, 0.584, 0.6174], ["Al", 0.4722, 0.0055, 0.1314], ["La", 0.2038, 0.8897, 0.8251], ["O", 0.0972, 0.8869, 0.3547], ["O", 0.809, 0.6754, 0.3449], ["O", 0.8516, 0.1491, 0.4371], ["O", 0.5684, 0.629, 0.6922], ["O", 0.5796, 0.3326, 0.3514], ["O", 0.2234, 0.7084, 0.2496], ["Al", 0.0762, 0.282, 0.7271], ["Al", 0.2592, 0.414, 0.6147], ["O", 0.5636, 0.1521, 0.771], ["O", 0.7267, 0.4765, 0.4745], ["Al", 0.9404, 0.1402, 0.5588], ["La", 0.2956, 0.2859, 0.1137], ["La", 0.8821, 0.026, 0.8397], ["La", 0.6707, 0.1093, 0.6061], ["O", 0.3988, 0.1201, 0.202], ["O", 0.3773, 0.8926, 0.1134], ["O", 0.8486, 0.8683, 0.5114], ["O", 0.2078, 0.0511, 0.9677]]}, "notes_on_the_results": {"known_limit": "Against 12 measured cases on GaN and SiC, ten of this method's conduction edges were within about 0.8 eV, as often high as low. MgO's was about 3 eV too low, and that of an oxide of Al and Ti 1.5 eV too high. So a change in the barrier for electrons between insulators was no better than predicting none. "}, "run_times": ["r²SCAN and HSE06 on the channel's crystal in our DFT code (8 atoms): 8 s on 16 vCPUs (Intel Xeon).", "melt, quench and vibrations of the glass with PET-MAD, 6 runs (105 atoms): 854 to 948 s each on 4 vCPUs (Intel Xeon).", "r²SCAN relaxation of the glass in our DFT code, 6 runs (105 atoms): 147 to 746 s each on 16 vCPUs (AMD EPYC, Intel Xeon).", "levels of the glass in our DFT code, once with HSE06 and twice with dielectric-dependent PBE0, 6 runs (105 atoms): 318 to 396 s each on 16 vCPUs (AMD EPYC, Intel Xeon).", "melt and quench of the insulator on the channel with PET-MAD, 10 runs (280 atoms): 1,073 to 2,052 s each on 16 vCPUs (AMD EPYC, Intel Xeon).", "r²SCAN relaxation of the stack in our DFT code, 10 runs (376 atoms): 181 to 873 s each on 16 vCPUs (AMD EPYC, Intel Xeon)."]}